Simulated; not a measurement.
{"formula": "Zr3NiPdAuZn3", "space_group": "P-6", "property": "orbital make-up of the electronic states", "method": {"name": "r²SCAN, with Löwdin's projections of the states", "program": "our DFT code", "known_error": "In our tests on 61 crystals, our DFT code and VASP agreed within 0.05 eV on a centre and 1 point on a share nine times in ten, but another choice of orbitals often changes a share by 10 to 60% of itself, and typically moves a centre by 0.1 eV, or by 0.3 for an early metal's d and 0.7 for a metal's p."}, "notes": ["Our DFT code projects the states on free atoms' orbitals, made orthogonal by Löwdin's method, and our own script averages over energy, so counts and shares are approximate.", "A shell's centre is the mean energy of the middle 80% of its filled states, over all its element's atoms, and its marks are the means around their 10% and 90% points. Its count includes its share of the bonds, so a formally empty shell has one too.", "In our tests against measurement (in arXiv:1505.05245 and arXiv:2007.11150), r²SCAN put the d states of Zn and Cd 1.6 to 3.2 eV too high.", "Energies are from the Fermi level, and states are counted down to −12 eV, or −17 for Zr 4d and Zn 3d. A shell may have gaps between its marks, so its centre is a mean and needn't be a level. Weight in a distant band can pull a mark far out, and the centre too.", "Densities of states are of both spins, and are converged to about 5%, except beside narrow peaks and in dips. Those at the Fermi level are averaged over about 0.1 eV, so beside a steep edge they take in its tail.", "The rest of the states lies in shells that aren't named, such as most elements' outer s, or in no orbital, as between the atoms. Most metals' empty p shells aren't projected on, so their neighbours' counts and shares take in part of that weight.", "These states are calculated without spin–orbit coupling, which would split Au 5d."], "structure": {"cell": {"a": 7.133, "c": 3.46}, "sites": [["Zr", "3j", 0.0662, 0.3199, 0], ["Ni", "1b", 0, 0, 0.5], ["Pd", "1d", "1/3", "2/3", 0.5], ["Au", "1e", "2/3", "1/3", 0], ["Zn", "3k", 0.3886, 0.3282, 0.5]], "relaxed_in": "r²SCAN", "starting_structure": "a calculated one from the Open Quantum Materials Database"}, "values": {"filled_shells": {"Zr 4d": {"electrons_per_atom": 3.3, "centre_eV": -2.22, "lower_mark_eV": -5.4, "upper_mark_eV": -0.3}, "Ni 3d": {"electrons_per_atom": 8.8, "centre_eV": -2.45, "lower_mark_eV": -3.2, "upper_mark_eV": -1.5}, "Pd 4d": {"electrons_per_atom": 9.2, "centre_eV": -3.9, "lower_mark_eV": -4.9, "upper_mark_eV": -2.7}, "Au 5d": {"electrons_per_atom": 9.6, "centre_eV": -5.41, "lower_mark_eV": -7.1, "upper_mark_eV": -4.1}, "Zn 3d": {"electrons_per_atom": 9.9, "centre_eV": -7.36, "lower_mark_eV": -7.6, "upper_mark_eV": -6.8}}, "states_at_the_fermi_level_per_eV_per_atom": 0.67, "mean_states_per_eV_per_atom_in_ranges_from_the_fermi_level": {"−1.5 to 0 eV": 0.58, "−0.3 to 0 eV": 0.57, "0 to 0.3 eV": 0.62, "0 to 1.5 eV": 0.62}, "shares_at_the_fermi_level_percent": {"Zr 4d": 55, "Ni 3d": 8, "Pd 4d": 2, "Au 5d": 1, "Zn 3d": 1, "the rest": 33}, "states_at_the_fermi_level_per_eV_per_atom_of_its_element": {"Zr 4d": 1.11, "Ni 3d": 0.48, "Pd 4d": 0.13, "Au 5d": 0.077, "Zn 3d": 0.01}}, "ground_state": {"method": "r²SCAN", "program": "our DFT code", "energy_above_hull_meV_per_atom": 8, "magnetic_order": "none"}, "notes_on_the_results": {"notes": ["Within 1.5 eV of the Fermi level the density of states, per eV and atom and averaged over about 0.1 eV, is highest (0.94) at +1.45 eV. Within 1.5 eV of the Fermi level it is lowest (0.28) at +1.00 eV."]}, "run_times": {"this_property": ["Our DFT code, r²SCAN single point with density of states (9 atoms, 360 k-points, 2,299-point k-mesh for the density of states): 33 s on 16 vCPUs (Intel Xeon)."]}}